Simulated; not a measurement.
{"formula": "MnWO4", "space_group": "P2/c", "property": "the optical frequencies, with the atoms that move in each", "method": {"name": "lattice dynamics at Γ, starting from the crystal as relaxed in LDA", "program": "our DFT code", "run_in": "LDA", "as_run": ["Our DFT code calculated the vibrations at Γ by perturbation theory in LDA, for the relaxed crystal, in its magnetic order."], "in_general": "The harmonic frequencies at the zone centre of the primitive cell are calculated in the ground state's own method and magnetic order, for a metal or an insulator. They leave out the longitudinal shift, anharmonicity and the rest of the zone, so they can't show that a crystal is stable. Against 15 or more crystals' measurements, r²SCAN's and HSE06's highest frequency was typically 2 or 3% off, more if soft. Our DFT code gives the force constants, or VASP the forces on displaced atoms, from which our own scripts take them. The scripts impose the crystal's symmetry and the acoustic sum rule, and find the modes."}, "notes": ["Our DFT code calculated the vibrations at Γ by perturbation theory in LDA, for the relaxed crystal, in its magnetic order."], "values": {"lowest_optical_vibration_at_Γ_in_cm⁻¹": 103, "highest_vibration_at_Γ_without_the_longitudinal_shift_in_cm⁻¹": 768}, "structure": {"cell": {"a": 4.613, "b": 5.601, "c": 4.921, "beta": 90.83}, "sites": [["Mn", "2e", 0, 0.1653, 0.25], ["W", "2f", 0.5, 0.6736, 0.25], ["O", "4g", 0.2372, 0.1237, 0.5975], ["O", "4g", 0.2792, 0.3892, 0.0698]], "relaxed_in": "LDA", "starting_structure": "a measured one from the Crystallography Open Database"}, "notes_on_the_results": {"notes": ["Optical vibrations at Γ in cm⁻¹, each with the element that has the largest share of its kinetic energy: 103 (86% W), 121 (64% W), 165 (56% W), 179 (51% Mn), 189 (85% O), 191 (78% Mn), 211 (51% Mn), 213 (78% Mn), 242 (69% Mn), 244 (89% O), 283 (96% O), 283 (47% O), 290 (58% O), 314 (92% O), 315 (54% O), 320 (74% O), 342 (95% O), 351 (98% O), 385 (91% O), 396 (97% O), 435 (99% O), 471 (94% O), 473 (97% O), 495 (99% O), 523 (89% O), 536 (99% O), 615 (96% O), 624 (96% O), 640 (98% O), 698 (91% O), 735 (93% O), 764 (96% O), 768 (99% O). In a polar crystal these are the transverse frequencies.", "Each element's frequency in cm⁻¹, if one of its atoms moved in every primitive cell, all in step, with the other atoms held, as a root mean square over sites and directions: Mn 224, W 235 and O 485. The root mean square of all the frequencies at Γ, with the three acoustic ones as zero, is 417 cm⁻¹."]}, "run_times": {"this_calculation": ["Our DFT code, LDA DFPT Γ-point phonons with their ground state (48 atoms, 96 k-points, spin-polarised): 12 h on 16 vCPUs (AMD EPYC)."]}}